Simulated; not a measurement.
{"title": "Diffusion of C through HfN, as an interstitial", "series": ["C in conducting nitrides, between the sites", "Light impurities in HfN, between the sites"], "method": "Plane-wave PAW DFT in VASP 6.6.1, in a neutral periodic cell of the ideal crystal, of fixed size, with no spin–orbit coupling. The supercells have no spin, though PBEsol tested the guest's main structures for a moment. The learned potentials PET-OMat-S 1.0 and PET-MAD-S 1.6 proposed structures and shaped the optimiser's steps, and give none of the values. r²SCAN relaxed them with quicker settings: a coarse 2×2×2 k-mesh, a smearing of 0.2 eV, a cutoff of 400 eV, and softer PAW datasets, some with fewer semicore shells. Those also gave the guest's force constants, by central differences with the host held still. Its final energies are single points at 500 eV, with the recommended or harder datasets, on a 6×6×6 mesh in the coarse mesh's density (Harris's energy), extrapolated from a smearing of 0.1 eV to none. For those each structure was given any symmetry that it had within 0.1 Å, and stretched to those datasets' lattice, which was relaxed at 800 eV. r²SCAN+rVV10, PBEsol and RPBE gave single points at those structures on the coarse mesh, stretched to each one's own lattice (for r²SCAN+rVV10 only to first order, by the pressure), and take r²SCAN's correction for the mesh and its force constants. Each relaxed its own gases and elements.", "search": "Between them the potentials found 23 forms and tried 170 paths. r²SCAN's runs on those that could matter numbered 28 for single points, 2 for relaxations and 6 for searches for saddles. Each new saddle that converged was followed down to its ends. Twenty random cases were searched again, harder and from another seed but with the same potentials. They gave no path that was over 0.02 eV (1%) lower. The guest may push out a host atom that stays near, but the crystal has no other defect. In a real film, grain boundaries are often much faster than the lattice.", "definitions": "A migration barrier is the highest saddle of the lowest path found on which the guest can travel without end in those directions, over its lowest form. Directions are on the conventional cell's three axes. The diffusivity is a lone interstitial's, from harmonic transition-state theory for each hop found, summed over the crystal's network of them. It counts only the guest's own vibrations, and leaves out the host's, tunnelling, recrossing, expansion, melting and changes of phase. The theory fails where a barrier is under a few kT, and an error of 0.1 eV is 0.75 decades at 400 °C. The activation energy and D₀ are those of the tangent to ln D against 1/kT. The permeability is the interstitials' steady flux times a film's thickness, with 1 bar of each named gas on one side and no guest on the other. It assumes a dilute solution, surfaces in equilibrium with the gases, and that no compound of the guest forms, so under a reactive gas it's only a coefficient, to be scaled down to the guest's real activity. A relaxation volume is the defect's swelling of the crystal at a fixed shape: the rise in the cell's pressure times its volume, over the bulk modulus for an even scaling of the perfect crystal. A free crystal's can differ much where the crystal is anisotropic or its atoms shift under pressure, and a small one even in sign. The strain energy is roughly what the even swelling would release, and hasn't been taken off.", "known_errors": "The main method was set against measurements of B, C, N or O in compounds: 1 of its activation energies was off by 8% (0.17 eV too high). That had too few cases for a verdict. Any other quantity here is unchecked. In tests, a still finer mesh moved barriers by up to 0.04 eV (3%) in eight cases, harder datasets at 600 eV by up to 0.01 eV (1%) in six, and a self-consistent density by as much in five. The fine mesh's own correction can be 0.2 eV (about 10%), so the path that the coarse one chose may not be quite the lowest. The cell's size wasn't tested. Relaxation volumes come from the coarse mesh, and were up to 12% off for five interstitials, and probably about 20% for copper's vacancy, though one doubtful test gave 50%. A hop that seemed to lie well under the highest had only one single point, which can miss its top.", "host": {"name": "HfN", "structure": "rock salt", "space_group": "Fm-3m (225)", "r²SCAN lattice constants, Å": [4.522, 4.522, 4.522], "r²SCAN bulk modulus, under a uniform stretch with no relaxation, GPa": 291, "supercell": "128 sites, about 13 Å or more from their images", "formation energy, eV per atom": {"r²SCAN": -1.92, "r²SCAN+rVV10": -2.01, "PBEsol": -1.9, "RPBE": -1.49}, "r²SCAN mean Bader charges, e": {"Hf": 1.97, "N": -1.97}}, "traps": "In r²SCAN, the Hf vacancy binds this guest by 0.73 eV. That vacancy isn't a plain one: with the guest a host atom leaves its site. In r²SCAN, the N vacancy binds this guest by 6.38 eV. With vacancies in equilibrium, r²SCAN has at most about 10^-21 of the guests as interstitials at 400 °C. So a measured diffusivity would be that much lower, unless the guest moves faster with vacancies, which wasn't calculated. Such traps lower the effective diffusivity, but not the steady permeation by interstitials.", "values": {"migration barrier in all three dimensions, eV": {"static": {"r²SCAN": 2.45, "r²SCAN+rVV10": 2.43, "PBEsol": 2.36, "RPBE": 2.24}, "with zero-point energies": {"r²SCAN": 2.43, "r²SCAN+rVV10": 2.41, "PBEsol": 2.34, "RPBE": 2.22}}, "agreement": "r²SCAN, r²SCAN+rVV10, PBEsol and RPBE put the lowest static barrier from 2.24 to 2.45 eV, a spread of 9% of r²SCAN's value.", "diffusivity": {"log₁₀ D, with D in m²/s": {"100 °C": {"r²SCAN": -39.9, "r²SCAN+rVV10": -39.8, "PBEsol": -38.8, "RPBE": -37.2}, "400 °C": {"r²SCAN": -25.3, "r²SCAN+rVV10": -25.2, "PBEsol": -24.6, "RPBE": -23.8}, "800 °C": {"r²SCAN": -18.5, "r²SCAN+rVV10": -18.5, "PBEsol": -18.0, "RPBE": -17.6}}, "activation energy at 400 °C, eV": {"r²SCAN": 2.43, "r²SCAN+rVV10": 2.42, "PBEsol": 2.36, "RPBE": 2.23}, "log₁₀ D₀ at 400 °C, with D₀ in m²/s": {"r²SCAN": -7.1, "r²SCAN+rVV10": -7.1, "PBEsol": -6.9, "RPBE": -7.1}}, "log₁₀ of the permeability, in atoms m⁻¹ s⁻¹": {"under CH₄ and H₂": {"100 °C": {"r²SCAN": -72.7, "r²SCAN+rVV10": -72.3, "PBEsol": -76.0, "RPBE": -69.9}, "400 °C": {"r²SCAN": -27.9, "r²SCAN+rVV10": -27.7, "PBEsol": -29.7, "RPBE": -26.4}, "800 °C": {"r²SCAN": -6.9, "r²SCAN+rVV10": -6.7, "PBEsol": -8.0, "RPBE": -5.9}}}}, "the lowest form, in r²SCAN": {"form": "The guest is on a site of N, 0.24 Å from its centre. An atom of N (2.2 Å from the guest) lies off the sites, or shares one.", "guest's nearest atoms' distances, Å": {"Hf": [2.13, 2.13, 2.13, 2.4, 2.4, 2.4], "N": [2.2]}, "guest's Bader charge, e": -1.98, "guest's Bader volume, Å³": 12.2, "quanta of the guest's vibrations, meV": [80, 80, 85], "relaxation volume, Å³": 14.4, "strain energy of the fixed cell, eV": 0.13, "atoms around the guest (x y z from it, Å)": "Hf -2.12 -0.14 -0.14; Hf 0.14 -0.14 2.12; Hf 0.14 2.12 -0.14; N 1.27 -1.27 -1.27; Hf 0.12 -2.39 -0.12; Hf 0.12 -0.12 -2.39; Hf 2.39 -0.12 -0.12; N 0.13 2.14 2.14; N -2.14 2.14 -0.13; N -2.14 -0.13 2.14; N 2.41 -0.14 2.12; N -2.12 -0.14 -2.41; N 2.41 2.12 -0.14; N 0.14 2.12 -2.41; N -2.12 -2.41 -0.14; N 0.14 -2.41 2.12"}, "the highest saddle for travel in all three dimensions, in r²SCAN": {"on a hop in which": "the guest moves 0.62 Å", "form": "The guest lies 1.61 Å from the nearest site, which is one of N.", "guest's nearest atoms' distances, Å": {"N": [1.84, 2.38, 2.38, 2.38], "Hf": [2.0, 2.0, 2.0, 2.17]}, "guest's Bader charge, e": -1.18, "guest's Bader volume, Å³": 8.4, "quanta of the guest's vibrations across the path, meV": [97, 98], "relaxation volume, Å³": 12.9, "strain energy of the fixed cell, eV": 0.1, "atoms around the guest (x y z from it, Å)": "N -1.06 1.06 1.06; Hf -0.99 -1.42 0.99; Hf -0.99 0.99 -1.42; Hf 1.42 0.99 0.99; Hf 1.25 -1.25 -1.25; N -1.07 -1.50 -1.50; N 1.50 -1.50 1.07; N 1.50 1.07 -1.50; Hf -3.22 0.94 0.94; Hf -0.94 0.94 3.22; Hf -0.94 3.22 0.94"}, "path": {"about": "These hops can be repeated without end, with any steps between forms that differ by under 0.35 Å, which are taken to have no barrier and aren't listed. Energies here are r²SCAN's with the quicker settings, which can be 0.1 eV or more off, over form A, which is the lowest. A form with no energy wasn't fully relaxed in DFT, and its shape may be a learned potential's. A is in none of these hops, so the barrier includes their forms' height over it, and reaching them from A may cost more.", "forms": {"A": {"energy, eV": 0.0, "form": "The guest is on a site of N, 0.24 Å from its centre. An atom of N (2.2 Å from the guest) lies off the sites, or shares one.", "guest's nearest atoms' distances, Å": {"Hf": [2.13, 2.13, 2.13, 2.4, 2.4, 2.4], "N": [2.2]}}, "B": {"energy, eV": 0.07, "form": "The guest is on a site of N, 0.01 Å from its centre. An atom of N (1.5 Å from the guest) lies off the sites, or shares one.", "guest's nearest atoms' distances, Å": {"N": [1.46]}}, "C": {"energy, eV": null, "form": "The guest is on a site of N, 0.61 Å from its centre. Site with no atom of its own within 0.7 Å: N (0.6 Å from the guest). An atom of N (1.3 Å from the guest) lies off the sites, or shares one.", "guest's nearest atoms' distances, Å": {"N": [1.3]}}, "D": {"energy, eV": null, "form": "The guest lies 1.32 Å from the nearest site, which is one of N.", "guest's nearest atoms' distances, Å": {"N": [1.43]}}, "E": {"energy, eV": null, "form": "The guest lies 1.93 Å from the nearest site, which is one of Hf.", "guest's nearest atoms' distances, Å": {"Hf": [2.02, 2.03, 2.03, 2.03], "N": [2.25, 2.25, 2.25, 2.27]}}}, "hops": [{"from": "B", "to": "C", "top, eV": null, "note": "No saddle was shown to join these forms. The path is a learned potential's or a straight one, which DFT checked only by single points."}, {"from": "C", "to": "D", "top, eV": null, "note": "No saddle was shown to join these forms. The path is a learned potential's or a straight one, which DFT checked only by single points."}, {"from": "D", "to": "E", "in which": "the guest moves 0.62 Å", "top, eV": 2.49}, {"from": "E", "to": "D", "in which": "the guest moves 0.62 Å", "top, eV": 2.49}, {"from": "D", "to": "C", "top, eV": null, "note": "No saddle was shown to join these forms. The path is a learned potential's or a straight one, which DFT checked only by single points."}, {"from": "C", "to": "B", "top, eV": null, "note": "No saddle was shown to join these forms. The path is a learned potential's or a straight one, which DFT checked only by single points."}]}, "run_times": ["a perfect crystal, relaxed in r²SCAN in VASP, 4 runs (2 atoms): 68 to 262 s each on 32 vCPUs (AMD EPYC, Intel Xeon).", "a perfect crystal, relaxed in PBEsol in VASP, 3 runs (2 atoms): 49 to 167 s each on 32 vCPUs (AMD EPYC).", "a perfect crystal, relaxed in RPBE in VASP, 3 runs (2 atoms): 35 to 115 s each on 32 vCPUs (AMD EPYC, Intel Xeon).", "a perfect crystal, relaxed in r²SCAN+rVV10 in VASP, 3 runs (2 atoms): 68 to 200 s each on 32 vCPUs (AMD EPYC).", "a reference gas, relaxed in r²SCAN in VASP, with its vibrations, 3 runs (2 to 5 atoms): 197 to 443 s each on 16 vCPUs (AMD EPYC).", "a reference gas, relaxed in PBEsol in VASP, with its vibrations, 3 runs (2 to 5 atoms): 131 to 223 s each on 16 vCPUs (AMD EPYC).", "a reference gas, relaxed in RPBE in VASP, with its vibrations, 3 runs (2 to 5 atoms): 90 to 269 s each on 16 vCPUs (AMD EPYC, Intel Xeon).", "a reference gas, relaxed in r²SCAN+rVV10 in VASP, with its vibrations, 3 runs (2 to 5 atoms): 550 to 2,214 s each on 16 vCPUs (AMD EPYC).", "single points in r²SCAN and r²SCAN+rVV10 in VASP, with Bader charges by critic2, and r²SCAN's levels on the fine mesh, 4 runs (128 to 129 atoms): 4,753 to 5,953 s each on 32 vCPUs (AMD EPYC, Intel Xeon).", "a PBEsol single point in VASP, on the coarse mesh, 4 runs (128 to 129 atoms): 1,183 to 2,244 s each on 16 vCPUs (AMD EPYC).", "a RPBE single point in VASP, on the coarse mesh, 4 runs (128 to 129 atoms): 1,042 to 1,927 s each on 16 vCPUs (AMD EPYC, Intel Xeon).", "a search for forms and paths with the learned potential PET-OMat-S 1.0, which only proposes structures (129 atoms): 2,691 s on 8 vCPUs (AMD EPYC).", "a search for forms and paths with the learned potential PET-MAD-S 1.6, which only proposes structures (129 atoms): 3,689 s on 8 vCPUs (AMD EPYC).", "the choice of the next runs, with any further paths from the learned potential PET-OMat-S 1.0, 8 runs: 2 to 555 s each on 4 vCPUs (AMD EPYC, Intel Xeon).", "a r²SCAN single point in VASP, to screen a proposed structure, 28 runs (129 atoms): 593 to 2,528 s each on 16 vCPUs (AMD EPYC, Intel Xeon).", "a r²SCAN relaxation in VASP, with the guest's force constants, 2 runs (129 atoms): 3,057 to 3,342 s each on 32 vCPUs (AMD EPYC, Intel Xeon).", "a r²SCAN search for a saddle in VASP, with the guest's force constants and a descent to its ends, 3 runs (129 atoms): 2,394 to 4,533 s each on 32 vCPUs (AMD EPYC, Intel Xeon).", "a r²SCAN search for a saddle in VASP, from an elastic band, with the guest's force constants and a descent to its ends, 3 runs (129 atoms): 9,930 to 51,390 s each on 32 vCPUs (AMD EPYC).", "PBEsol single points in VASP, with and without spin, 2 runs (129 atoms): 1,442 to 2,248 s each on 16 vCPUs (AMD EPYC)."]}